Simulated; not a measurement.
{"formula": "Mn2TiSi", "space_group": "Fm-3m", "property": "plasma frequency and Fermi velocity", "method": {"name": "r²SCAN", "program": "The DFT code and BoltzTraP2 26.3.1", "known_error": "In our tests on 28 metals, its plasma frequencies missed the measured ones by 13% in the median and were mostly too high, most of all in the magnets Fe and FeSn, at 1.7 and 2.6 times the measured."}, "notes": ["BoltzTraP2 interpolated the bands from 145 irreducible k-points. The sums over the Fermi surface are at 300 K, without spin–orbit coupling. The plasma frequency is Drude's, unscreened. All electrons are taken to have one mean free path λ, which isn't calculated. Correlations that make electrons heavier are left out.", "These are the figures of the magnetic order that is given, and can change much with that order.", "The remaining notes are on the crystal's structure and ground state.", "r²SCAN can give a metal moments that are too large, or that the real one lacks, and can choose the wrong order."], "structure": {"cell": {"a": 5.75}, "sites": [["Mn", "8c", 0.25, 0.25, 0.25], ["Ti", "4a", 0, 0, 0], ["Si", "4b", 0.5, 0.5, 0.5]], "relaxed_in": "r²SCAN", "starting_structure": "a calculated one from the Open Quantum Materials Database"}, "values": {"plasma_frequency_eV": 3.19, "rms_fermi_velocity_1e5_m_per_s": 2.68, "resistivity_times_mean_free_path_1e-16_ohm_m2": 13.2, "spin_polarisation_of_current_percent": -100}, "ground_state": {"method": "r²SCAN", "program": "dft", "energy_above_hull_meV_per_atom": 90, "magnetic_order": "ferrimagnetic"}, "notes_on_the_results": {"notes": ["The mean plasma frequency is 0.01 eV for the majority spin and 3.19 eV for the minority spin, which add in squares. In these sums the two spins have 0.00 and 0.64 states per eV and atom. With one relaxation time, the current's spin polarisation is 100%, in favour of the minority spin."]}, "run_times": {"this_property": ["r²SCAN single point with band energies, 3 runs (4 atoms, 16×16×16 k-mesh, spin-polarised): from 15 s (bands at 145 k-points) to 27 s (bands at 320 k-points) on 4 vCPUs (Intel Xeon), summing to 60 s.", "BoltzTraP2, band interpolation and Boltzmann transport, 2 runs (4 atoms, 7 bands): 6 s (72 irreducible k-points) and 7 s (145 irreducible k-points) on 4 vCPUs (AMD EPYC).", "Together these used 4.9 vCPU-minutes."]}}